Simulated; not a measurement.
{"formula": "Sr2V2O7", "space_group": "C2/m", "property": "lattice thermal conductivity", "of": {"temperature_K": 600}, "method": {"name": "the phonons' Boltzmann equation with three-phonon, four-phonon and isotope scattering, and wave-like tunnelling between branches, on forces from r²SCAN", "program": "The DFT code, phono3py 4.13 and FourPhonon 1.3, with our own scripts for the force constants", "known_error": "In our tests near 300 K, some in PBEsol, crystals that were too anharmonic for this method or had imaginary modes came out at 0.3 to 4 times the measured value."}, "notes": ["The crystal is taken as perfectly ordered, and any mixing of its elements on one kind of site, as in a solid solution, would usually lower the conductivity, and greatly if their masses differ widely.", "An element's sites are numbered in the order in which the structure lists them.", "Wavevectors q are in the reciprocal axes of the conventional cell. After ≡ comes the shortest equivalent one.", "The remaining notes are on the crystal's structure and ground state.", "In our tests on thirteen oxides of pentavalent V, the gap in r²SCAN was from 13% narrower than the measured one to 30% wider, and more often wider."], "caution": "Some of these results are doubtful; see the notes after them.", "values": {"conductivity_W_per_m_K": null}, "structure": {"cell": {"a": 7.604, "b": 9.711, "c": 4.994, "beta": 101.29}, "sites": [["Sr", "4g", 0, 0.3012, 0], ["V", "4i", 0.2186, 0, 0.4168], ["O", "2c", 0, 0, 0.5], ["O", "4i", 0.3717, 0, 0.7096], ["O", "8j", 0.2408, 0.143, 0.2331]], "relaxed_in": "r²SCAN", "starting_structure": "a calculated one from the Alexandria database"}, "ground_state": {"method": "r²SCAN", "program": "dft", "energy_above_hull_meV_per_atom": 26, "magnetic_order": "none"}, "notes_on_the_results": {"notes": ["The conductivity isn't settled, since the calculation gives its phonons a mean width of 13.8% of their frequencies, which is too wide for the method, whose limit is 8%. That width may be the method's error, since the crystal has stiff bonds, with phonons up to 964 cm⁻¹, and where such bonds swing, as in a molecular ion, this method can overstate four-phonon scattering. Without four-phonon scattering, whose calculated rates are unsure once they are so high, the mean width would be 6.7%. The fitted force constants give no imaginary phonon.", "The solution itself came to 1.23 W/(m K), as a mean over directions. That and the figures below may be far off, and count as no values. In our tests, crystals that were too anharmonic mostly came out at 0.4 to 0.9 times their measured conductivities, but CuI at 4 times. The force constants were fitted to the forces in 128 randomly displaced supercells, with Born charges found by perturbation theory with r²SCAN.", "By direction, the solution came to 1.61 W/(m K) along a, 1.00 along b and 1.12 along c, and its principal values are 1.00, 1.06 and 1.62. The lowest lies along b.", "The heat capacity is 2.30 MJ/(m³ K). In displacements as large as classical thermal motion's, the cubic forces are 22% of the harmonic ones. The strongest bonds set that figure, which says little of a loosely held atom. Over all the modes, most of which carry little heat, the phonons' widths are on average 13.8% of their frequencies, and would be 6.7% without four-phonon scattering. Four-phonon collisions make 45% of the scattering of those that carry the heat.", "Half of the heat is carried by phonons below 53 cm⁻¹, and nine tenths below 305, in a spectrum that reaches 964 and whose widest gap runs from 493 to 753. Half is carried by free paths of over 2.2 nm, in modes that hold 1.3% of the heat capacity. Half is carried by phonons that are faster than 2.8 km/s, and half by those that live longer than 0.79 ps. These medians follow whichever modes still carry the heat, so more scattering can raise them.", "By frequency, in steps of 100 cm⁻¹ from zero, the shares of the heat are 69, 18, 3, 4, 1, 0, 0 and 1%, with 5% above 800. By branch, counted from the lowest at each wavevector, the first 6 carry 18, 30, 16, 3, 2 and 3%, and the other 27 together 27%.", "These are the 8 modes with the largest shares of the heat on this mesh of 770 wavevectors, each with its number of equivalent wavevectors, its frequency, speed and lifetime, and their joint share: branch 2 at q = (0, 1/5, 1/11), ×4, 25 cm⁻¹, 4.8 km/s, 4.9 ps, 3.3%; branch 2 at q = (1/7, 0, 0), ×2, 23 cm⁻¹, 3.6 km/s, 13 ps, 2.7%; branch 2 at q = (0, 0, 1/11), ×2, 21 cm⁻¹, 4.1 km/s, 10 ps, 2.7%; branch 2 at q = (0, 1/5, 0), ×2, 26 cm⁻¹, 3.7 km/s, 9.8 ps, 2.5%; branch 2 at q = (1/7, 1/5, 0), ×4, 32 cm⁻¹, 4.7 km/s, 3.7 ps, 2.5%; branch 3 at q = (0, 0, 1/11), ×2, 30 cm⁻¹, 4.9 km/s, 6.0 ps, 2.3%; branch 1 at q = (0, 1/5, 1/11), ×4, 17 cm⁻¹, 2.7 km/s, 8.2 ps, 1.8%; branch 3 at q = (1/7, 0, 0), ×2, 39 cm⁻¹, 6.0 km/s, 2.6 ps, 1.5%. The modes nearest Γ also stand for the longer waves that the mesh misses, so their shares, and those of the lowest frequencies, depend on the mesh. The four-phonon rates are sampled at random, so the lifetime and share of a mode that is scattered mostly that way can be far off.", "It would be 69% higher without four-phonon scattering, the same with one isotope of each element, and the same by relaxation times, which treat every collision as resisting the flow. Tunnelling between modes gives 46% of it, or 0.57 W/(m K), which is left out of the shares of the heat above. Our own correction for the longest sound waves, which phono3py's mesh samples poorly, gives 7% of the conductivity. In grains of 100 nm, whose walls scatter every phonon, it is 1.17 W/(m K), or 95% as much. Of the heat in those grains, tunnelling aside, half is carried below 59 cm⁻¹ and nine tenths below 321, and the lowest three branches carry 61%. With the bulk crystal's tunnelling, the conductivity within such a grain is 1.54 W/(m K) along a, 0.95 along b and 1.06 along c. Tunnelling isn't calculated again for the mean values without four-phonon scattering, with one isotope of each element and in grains, but is held at 0.57 W/(m K).", "By the fitted force constants, the lowest optical mode at Γ is 64 cm⁻¹, with 84% of its kinetic energy on Sr and 12% on O; and the lowest mode of the waves that double the cell, at q = (1, 0, 1/2) ≡ (0, 1, 1/2), is 30 cm⁻¹, with 61% of its kinetic energy on Sr and 39% on O (22% on O3). Under 40 cm⁻¹ the fit can be off by tens of cm⁻¹, and can hide a weak instability.", "At 600 K its phonons are strongly damped. Heat then also shifts their frequencies, which is left out, and can change the value by a third or more. The widths and the four-phonon share may be too high, and the conductivity too low, since the crystal has stiff bonds, with phonons up to 964 cm⁻¹, and where such bonds swing, as in a molecular ion, this method can overstate four-phonon scattering.", "A separate calculation of its harmonic spectrum, by frozen waves, found no imaginary mode at its own wavevectors.", "The remaining notes are on the crystal's structure and ground state.", "The crystal lies 26 meV per atom above another structure of this formula, in space group P4_1."]}, "run_times": {"this_property": ["Drawing of randomly displaced supercells: 1 s on 4 vCPUs (Intel Xeon).", "r²SCAN single point, 100 runs: from 11 s (33 atoms, 4 k-points) to 40 s (44 atoms, 2×2×2 k-mesh) on 4 vCPUs (AMD EPYC), summing to 39 min.", "r²SCAN single point, 32 runs (55 atoms): from 9 s to 17 s (both of those: 6 k-points) on 16 vCPUs (AMD EPYC), summing to 7.0 min.", "r²SCAN DFPT permittivity and Born charges with their ground state (11 atoms, 48 k-points, further k-points of its own for the field's response): 10 s on 16 vCPUs (AMD EPYC).", "phono3py and FourPhonon, phonon Boltzmann transport with three-phonon scattering and randomly sampled four-phonon processes, after a fit of force constants to given forces (11 atoms, 770 three-phonon q-points): 5.8 min on 16 vCPUs (Intel Xeon).", "Together these used 6.0 vCPU-hours."]}}